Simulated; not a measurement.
{"series": "interstitial O beside site 52 in a stack of HfO₂/SiO₂ on Si(001), and in stacks of the same bonding, by the channel's share of Ge", "what_changes": "the channel's share of Ge", "about": "These values are gathered from the members' own records, and the series may have further members that aren't given here. A pair of members is compared in the methods that have both. The methods disagree on it if two put it in opposite orders, each by more than any stated margin, and it's otherwise too close to tell if one is within that margin. Signs are counted likewise. A percentage is null where the mean size is within the margin. Agreement between methods doesn't show that they're right.", "quantities": [{"quantity": "the formation energy of charge 0, in eV, with atoms exchanged with their elements", "methods_and_checks": ["Plane-wave PAW DFT, with waves that fade out about a cutoff of 510 eV and end at 561, the one k-point (¼, ¼, ¼) and 0.01 eV of Gaussian smearing. The meta-GGA r²SCAN and the screened hybrid HSE06 each relaxed all the atoms, at a fixed lattice. Each cell is a periodic stack of 200 to 350 atoms or so, and a charge's images are corrected for in a model of layered dielectrics. Each charge has the lowest form that a search found near that site with the charge kept at the defect. Where a level lies outside the stack's gap, one of its charges is only metastable, and may lie several eV over a form that gives its carrier to the bands. A layer's band edges are calculated apart, in the same functional on a k-mesh, and lined up by the potential at its inner atoms. They are the bulk material's, and lack a thin layer's confinement, though a monolayer's are those of the lone sheet. A crystal's have r²SCAN's shift from spin–orbit coupling, which nothing else has, and a glass's lie in the tails of its bands. Against 10 measured levels of dangling bonds at Si and SiC under SiO₂, HSE06 was 0.58 eV off on average (28% of the gap). That failed our check, as it did no better between like cases than predicting no change. On Si its +1/0 levels were on average 0.31 eV too low (28%), and its 0/−1 levels 0.13 eV too high (12%). On SiC those of a C adatom over a second-layer C, which may not be the measured centre, were 2.01 eV too high (62%). Against 46 measured levels of main-group defects in bulk crystals, placed in the middle of such stacks' channels, HSE06 gave a value for 43, and was 0.13 eV off on average (7% of the gap). That missed our marks, but beat predicting no change between like cases. Against 24 measured levels of transition metals placed likewise, HSE06 was 0.18 eV off on average (13% of the gap). That passed our check. Against 9 measured levels in insulators, which are less surely assigned, HSE06 gave a value for 7, and was 0.54 eV off on average (8% of the insulator's calculated gap), mostly too low. That missed our marks, but beat predicting no change between like cases. Against 36 measured valence offsets at insulators, HSE06 was 0.73 eV off on average (36% of their size), mostly too low. That missed our marks, but beat predicting no change between like cases. HSE06's isotropic hyperfine couplings were a median of 22% from 9 measured ones. That missed our marks, but beat predicting no change between like cases."], "members": [{"member": "0%: interstitial O, 6.5 Å into the Si from interface 1, the upper (001) face of Si under SiO₂ (started beside Si52), from the valence edge of Si", "note": "A cell of twice the area moves HSE06's energy of charge 0 by +0.16 eV, so the values aren't converged to better than that.", "HSE06": -2.75, "HISS": -3.0, "r²SCAN": -2.94}, {"member": "25%: interstitial O, 6.6 Å into the Si₀.₇₅Ge₀.₂₅ from interface 4, the lower (001) face of Si₀.₇₅Ge₀.₂₅ under SiO₂ (started beside Si52), from the valence edge of Si₀.₇₅Ge₀.₂₅", "note": "A cell of twice the area moves HSE06's energy of charge 0 by +0.16 eV, so the values aren't converged to better than that.", "HSE06": -2.83, "HISS": -3.07, "r²SCAN": -3.0}, {"member": "50%: interstitial O, 6.7 Å into the Si₀.₅Ge₀.₅ from interface 1, the upper (001) face of Si₀.₅Ge₀.₅ under SiO₂ (started beside Si52), from the valence edge of Si₀.₅Ge₀.₅", "note": "A cell of twice the area moves HSE06's energy of charge 0 by +0.18 eV, so the values aren't converged to better than that.", "HSE06": -2.89, "HISS": -3.15, "r²SCAN": -3.07}], "agreement": {"margin": 0.05, "all methods": {"on_each_member's_sign": {"agree": 3, "disagree": 0}, "on_each_pair's_order": {"agree": 3, "disagree": 0}}, "HISS against HSE06": {"on_each_member's_sign": {"agree": 3, "disagree": 0}, "on_each_pair's_order": {"agree": 3, "disagree": 0}, "mean_difference": -0.25, "mean_absolute_difference_as_percent_of_the_mean_size": 8.9, "mean_absolute_difference_in_changes_between_members_as_percent_of_their_mean_size": 14.3}, "r²SCAN against HSE06": {"on_each_member's_sign": {"agree": 3, "disagree": 0}, "on_each_pair's_order": {"agree": 3, "disagree": 0}, "mean_difference": -0.18, "mean_absolute_difference_as_percent_of_the_mean_size": 6.4, "mean_absolute_difference_in_changes_between_members_as_percent_of_their_mean_size": 14.3}}}]}